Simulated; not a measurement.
{"formula": "Tl2Ti2O7", "space_group": "C2/m", "property": "refractive index and optical absorption", "method": {"name": "r²SCAN by independent particles, moved to HSE06's gap, without excitons, local fields, phonons or spin–orbit coupling", "program": "dft", "known_error": "In our tests on 54 crystals with direct gaps over 1.2 eV, it missed the refractive index measured below the gap by 3% on average, while Abbe numbers were about a quarter too high, and absorption near the edge was often only half the measured."}, "notes": ["If p, d or f levels of Tl form a band edge, spin–orbit coupling mixes them, which can brighten a weak or forbidden transition, though not one that parity forbids, and can shrink the spread between polarisations.", "The onsets share the error of HSE06's gap. In our tests on 25 oxides of early transition metals to which it gave 2 to 4 eV, HSE06 missed the measured gap, mostly an edge of absorption, by 0.4 eV on average, and was usually too wide.", "The remaining notes are on the crystal's structure and ground state.", "The gap in r²SCAN is typically 20 to 30% too narrow, by our tests."], "structure": {"cell": {"a": 6.656, "b": 9.317, "c": 5.272, "beta": 100.8}, "sites": [["Tl", "4g", 0, 0.309, 0], ["Ti", "4i", 0.2473, 0, 0.4038], ["O", "2c", 0, 0, 0.5], ["O", "4i", 0.4282, 0, 0.7189], ["O", "8j", 0.2345, 0.1658, 0.2134]], "relaxed_in": "r²SCAN", "starting_structure": "a calculated one, made by putting other elements into a structure from the Materials Project or the Crystallography Open Database and relaxing it with the learned potential PET-OMat"}, "values": {"refractive_index_at_long_wavelengths": 2.11, "electronic_permittivity": 4.47, "refractive_index_at_589_nm": 2.2, "refractive_index_at_589_nm_by_polarisation": {"at 29° from c": 2.16, "along b": 2.18, "at 18° from a": 2.24}, "birefringence_at_long_wavelengths": 0.066, "birefringence_at_589_nm": 0.082, "abbe_number": 18, "onset_of_direct_absorption_at_1_per_μm_eV": 3.31, "onset_above_band_gap_eV": 0.15, "onset_of_direct_absorption_at_10_per_μm_eV": 4.25, "direct_absorption_at_589_nm_per_μm": 0, "efficiency_of_an_ideal_solar_cell_0.5_μm_thick_by_direct_absorption_percent": 1.9}, "ground_state": {"method": "r²SCAN", "program": "dft", "energy_above_hull_meV_per_atom": 61, "magnetic_order": "none"}, "notes_on_the_results": {"notes": ["Every transition is moved up by 0.99 eV, which makes the least direct gap 3.24 eV, as in HSE06. The band gap in HSE06 is 3.16 eV, and without phonons nothing is absorbed between the two.", "The transition across r²SCAN's least direct gap, at Γ, is weak: its Kane energy 2|p|²/m is 0.57 eV, as a mean over polarisations. The first transition at that point whose mean Kane energy is 1 eV or more lies 1.29 eV higher.", "Some polarisation reaches 1 per μm at 3.24 eV, and at 3.83 eV all of them do, a spread of 0.59 eV. The first polarisation lies at 28° from a and the last along b, 90° apart.", "Up to 10 eV, the mean ε₂, smoothed by 0.1 eV, has peaks of 5.7 at 5.6 eV and 6.5 at 7.5 eV.", "Sunlight (AM1.5G) offers 1.2 mA/cm² above the band gap of 3.16 eV, of which a film 500 nm thick on a mirror, with no reflection at its front, absorbs 0.7 by direct transitions. With only the radiative loss of a perfect absorber with that gap, a film's efficiency would be 1.9%."]}, "run_times": {"this_property": ["HSE06 single point with band energies (11 atoms, 75 k-points, bands at 5 k-points): 38 s on 16 vCPUs (Intel Xeon).", "r²SCAN single point with independent-particle optics (11 atoms, 120 k-points, 60-point k-mesh for the optics, 91 bands, k·p interpolation between the k-points): 45 s on 4 vCPUs (Intel Xeon).", "r²SCAN single point with independent-particle optics (11 atoms, 120 k-points, 1 k-point for the optics, 27 empty bands): 24 s on 4 vCPUs (Intel Xeon).", "Together these used 15 vCPU-minutes."]}}